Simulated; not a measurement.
{"material": "amorphous InGaZnO₄", "defect": "Mn in place of Ga", "method": "These results are calculated by density functional theory, in the hybrid HSE06 unless a key names another functional. The film is modelled by 6 periodic cells, with no surface, which were chosen from 8 for a low energy and a wide gap. First the learned potential PET-MAD-S 1.6 quenched them from the melt at about 60 K/ps, with springs to keep hot anions from pairing. r²SCAN then aged each by keeping whichever of over 100 local disturbances lowered it, and r²SCAN+rVV10 relaxed it to zero stress. Plain r²SCAN then relaxed its atoms once more. Each site is a random Ga atom of a cell. The film only relaxes about the defect, and isn't melted or annealed with it, so an impurity that was there during growth may be bonded otherwise. Our plane-wave PAW DFT code relaxed each charge at fixed volume and spin, first in r²SCAN (500 eV) from distorted starts and from the neighbouring charges' structures, and then in HSE06 (450 eV) from the best of those, at the k-point (¼, ¼, ¼), with Γ too for the band edges. Spin–orbit coupling and zero-point motion are left out. Charged cells have Kumagai and Oba's correction, and vertical levels that of Gake et al., both in our own code, with the film's dielectric constants from perturbation theory in r²SCAN, at Γ in one to three of its cells.", "known_error": "In our tests, mostly on vacancies, H and main-group guests in oxides and nitrides, a site's thermodynamic level in HSE06 moved by 0.05 eV in VASP at the same structures (root mean square), by 0.2 in a cell four times as large, and by 0.2 with 60% more starts, which moved a mean of six sites by 0.1. Most hardly moved, and a few by 1 eV or more. Those starts moved HSE06's vertical levels by 0.4 eV, and formation energies in both HSE06 and r²SCAN by 0.2, apart from two sites in Si₃N₄. Where we compared them, HSE06's gaps of such cells lay from about 1.5 eV under measured ones (SiO₂ and AlN) to about 1 over (Nb₂O₅), so whether a level near an edge is in a real film's gap isn't settled.", "check_against_measurements": "In HSE06, eleven vertical levels in amorphous oxides were 0.9 eV from measured absorption, photoemission and detrapping energies (root mean square), which misses our bar of 0.6, though an absorption also has the attraction that these leave out. The error in a change was 1.2 eV, against 2.1 for predicting none. HSE06's thermodynamic levels in two silicate glasses failed against redox potentials in melts: under 80% of pairs were in order, and changes were worse than predicting none. A melt compensates each charge and these cells don't, and the errors follow the defect's charge, by about 1 eV for each unit.", "definitions": "A level is the Fermi level at which two relaxed charges are equal in energy, whatever barrier lies between them. A vertical level keeps the atoms of its first charge, and has no attraction between electron and hole. Each method's edges are its own highest filled and lowest empty levels of the same cell with nothing added. They can be tail states, and they and the film's own traps can lie on the miscoordinated atoms that a fast quench leaves. U is the level at which a charge gains an electron less that at which it loses one. It is given only at sites where every carrier is on or beside the defect, and the spin on the Mn changes in both steps with no bond between anions made or broken, so its mean needn't be the difference of the mean levels. A carrier counts as spread if under about half of it lies in a sphere of 15 atoms' volume. So small a cell can't hold a shallow, hydrogen-like state. A state with no unpaired electron is spin-restricted. Each method has its own state of each charge, which is the lowest that it found, except that one with a spread carrier has to be 0.7 eV lower to count, and one with a carrier trapped elsewhere 0.5 eV. Charges that weren't tried can be lower, as the film itself can trap further carriers. A bond is any contact within 0.45 Å of the covalent radii's sum that no third atom bridges at over 80°. Formation energies have the Fermi level at the method's own valence edge, and exchange atoms with δ-Mn and α-Ga. They leave out what the glass itself gained, where undoing the defect shows a gain. If the Mn held all the change, its formal valence would be the charge plus 3. An atom's spin or share is that in its Voronoi cell.", "charges_tried": ["+2", "+1", "0", "−1"], "site": "3 of 6", "place_angstrom": [2.57, 9.74, 6.59], "bonds_of_the_Ga_that_was_there_in_r2scan": "O at 1.84, O at 1.84, O at 1.85, O at 1.91 Å", "the_host_cells_atoms_by_number_of_bonds_in_r2scan": {"Ga": {"4": 9, "5": 6}, "In": {"5": 5, "6": 10}, "O": {"3": 24, "4": 36}, "Zn": {"4": 10, "5": 5}}, "structure_before_relaxing_made_from_the_r2scan_host": {"lattice_angstrom": [[11.193, -0.262, -0.136], [-0.263, 10.803, -0.078], [-0.131, -0.079, 10.673]], "positions_angstrom": {"Ga1": [0.13, 7.38, 0.63], "Ga2": [3.86, 1.04, 4.49], "Ga3": [5.54, 6.13, 0.78], "Ga4": [6.96, 1.76, 7.5], "Ga5": [9.32, 9.32, 11.38], "Ga6": [7.17, 3.53, 2.09], "Ga7": [4.3, 9.15, 3.38], "Ga8": [9.48, 0.46, 6.67], "Ga9": [1.56, 3.1, 3.45], "Ga10": [9.74, 8.74, 3.86], "Ga11": [3.21, 8.13, 0.65], "Ga12": [6.94, 7.1, 3.56], "Ga13": [5.36, 2.3, 10.32], "Ga14": [8.97, 8.47, 6.85], "In15": [2.09, 1.77, 6.79], "In16": [7.76, 2.2, 4.61], "In17": [4.68, 3.79, 7.03], "In18": [1.55, 6.71, 3.29], "In19": [4.29, 6.9, 5.77], "In20": [10.52, 3.91, 1.05], "In21": [4.56, 4.21, 3.6], "In22": [0.8, 10.43, 9.0], "In23": [10.08, 5.67, 8.34], "In24": [3.47, 1.12, 1.37], "In25": [7.38, 5.16, 6.05], "In26": [1.71, 4.87, 6.41], "In27": [4.36, 10.01, 8.98], "In28": [6.05, 9.75, 5.97], "In29": [10.47, 2.58, 8.89], "O30": [6.67, 5.79, 10.16], "O31": [5.87, 8.57, 9.52], "O32": [6.16, 5.68, 4.44], "O33": [0.9, 1.2, 2.87], "O34": [2.98, 0.22, 8.07], "O35": [9.38, 7.53, 10.98], "O36": [10.04, 7.03, 6.79], "O37": [8.85, 4.21, 4.88], "O38": [2.71, 8.86, 9.72], "O39": [5.22, -0.16, 4.45], "O40": [5.42, 5.82, 7.2], "O41": [2.51, 4.77, 2.8], "O42": [8.6, 4.72, 1.95], "O43": [3.66, 4.84, 5.39], "O44": [9.15, 9.92, 8.02], "O45": [8.77, 7.16, 3.83], "O46": [5.62, 4.69, 1.85], "O47": [3.22, 7.77, 4.12], "O48": [0.42, 6.83, 9.6], "O49": [-0.2, 3.56, 3.12], "O50": [3.35, 2.34, 3.22], "O51": [8.77, 1.85, 7.92], "O52": [-0.13, 6.12, 1.99], "O53": [9.45, 4.27, 9.84], "O54": [0.45, 5.91, 4.91], "O55": [8.03, 5.49, 7.95], "O56": [7.86, 10.2, 0.2], "O57": [9.86, 1.55, 5.19], "O58": [4.2, 8.91, 6.79], "O59": [9.37, 9.59, 5.44], "O60": [5.9, 2.95, 8.68], "O61": [3.92, 3.08, 0.32], "O62": [7.15, 2.77, 0.35], "O63": [11.04, 4.04, 7.35], "O64": [5.83, 8.32, 4.36], "O65": [7.58, 0.6, 5.98], "O66": [0.3, 1.29, 7.91], "O67": [6.65, 3.17, 6.26], "O68": [9.58, 9.92, 2.47], "O69": [3.78, 6.37, 0.36], "O70": [10.19, 1.86, 0.18], "O71": [6.25, 0.13, 8.1], "O72": [2.97, 10.47, 2.74], "O73": [1.63, 8.0, 1.54], "O74": [8.46, 1.89, 2.61], "O75": [1.28, 3.08, 5.32], "O76": [-0.26, 9.97, 10.75], "O77": [1.03, 9.05, 7.35], "O78": [1.89, 1.07, 10.51], "O79": [2.33, 6.77, 6.89], "O80": [4.07, 2.02, 6.03], "O81": [2.71, 3.54, 7.93], "O82": [0.37, 8.59, 4.12], "O83": [4.63, 8.82, 1.57], "O84": [7.16, 8.22, 7.02], "O85": [6.14, 2.79, 3.45], "O86": [6.78, 7.31, 1.72], "O87": [5.08, 0.62, 0.07], "O88": [1.14, 3.99, 0.0], "O89": [2.34, 0.1, 5.33], "Zn90": [9.83, 5.36, 3.58], "Zn91": [2.28, 2.82, 9.67], "Zn92": [7.39, 9.79, 8.87], "Zn93": [10.49, 3.36, 5.53], "Zn94": [0.44, 1.03, 1.0], "Zn95": [2.74, 4.76, 0.84], "Zn96": [8.29, 6.26, 0.84], "Zn97": [6.44, 6.92, 8.48], "Zn98": [6.34, 9.05, 0.74], "Zn99": [7.48, 4.16, 9.4], "Zn100": [1.2, 10.24, 3.52], "Zn101": [8.39, 1.27, 0.77], "Zn102": [10.22, 1.29, 3.25], "Zn103": [0.48, 7.66, 5.94], "Zn104": [1.86, 7.53, 8.55], "Mn105": [2.57, 9.74, 6.59]}}, "gap_in_hse06_ev": 2.7, "gap_in_r2scan_ev": 1.5, "levels": [{"charges": "+2/+1", "above_valence_edge_in_hse06_ev": -0.13, "below_conduction_edge_in_hse06_ev": 2.83, "above_valence_edge_in_r2scan_ev": -0.39, "notes_on_hse06": ["Here it lies below the valence edge, so charge +2 is at best metastable."]}, {"charges": "+1/0", "above_valence_edge_in_hse06_ev": 1.24, "below_conduction_edge_in_hse06_ev": 1.46, "above_valence_edge_in_r2scan_ev": 0.9}, {"charges": "0/−1", "above_valence_edge_in_hse06_ev": 2.91, "below_conduction_edge_in_hse06_ev": -0.2, "above_valence_edge_in_r2scan_ev": 2.31, "notes_on_hse06": ["Here it lies above the conduction edge, so charge −1 is at best metastable."]}], "vertical_levels": [{"from_charge": "+2", "to_charge": "+1", "above_valence_edge_in_hse06_ev": 1.98, "below_conduction_edge_in_hse06_ev": 0.72}, {"from_charge": "+1", "to_charge": "0", "above_valence_edge_in_hse06_ev": 2.64, "below_conduction_edge_in_hse06_ev": 0.06}, {"from_charge": "0", "to_charge": "+1", "above_valence_edge_in_hse06_ev": 0.04, "below_conduction_edge_in_hse06_ev": 2.66}, {"from_charge": "−1", "to_charge": "0", "above_valence_edge_in_hse06_ev": 0.63, "below_conduction_edge_in_hse06_ev": 2.07}], "u_by_charge_in_hse06_ev": {"+1": 1.37, "0": 1.67}, "states_in_hse06": [{"charge": "+2", "unpaired_electrons": 2, "carriers": "on or beside the defect", "formation_energy_in_r2scan_ev": -0.51, "correction_included_in_hse06_ev": 0.54, "bonds_of_the_added_Mn": "O at 1.64, O at 1.70, O at 1.70, O at 1.72 Å", "atoms_with_most_spin": [{"atom": "Mn105", "spin": 1.9}], "other_minima": [{"uncorrected_energy_over_this_in_hse06_ev": -0.41, "unpaired_electrons": 4, "carriers": "some trapped elsewhere in the film"}], "unpaired_electrons_tried_in_either_method": [0, 2, 4], "starts": {"HSE06": 2, "r²SCAN": 17}, "largest_force_ev_per_angstrom": 0.03, "relaxed_positions_of_atoms_that_moved_over_0.15_angstrom": {"Ga2": [4.64, 1.53, 4.34], "In16": [7.85, 2.32, 4.69], "In21": [4.5, 4.34, 3.55], "In22": [0.27, 10.51, 8.99], "O34": [3.11, 0.21, 7.96], "O36": [10.17, 7.17, 6.86], "O38": [2.89, 8.74, 9.74], "O44": [9.34, 9.97, 8.09], "O58": [4.05, 9.0, 6.79], "O64": [5.73, 8.28, 4.52], "O72": [2.89, 10.29, 2.55], "O77": [1.13, 9.18, 7.5], "O78": [1.81, 0.99, 10.38], "O84": [7.23, 8.41, 7.11], "O85": [6.0, 2.71, 3.65], "O89": [2.33, -0.14, 5.51], "Zn90": [9.72, 5.47, 3.51], "Zn93": [10.56, 3.5, 5.39], "Mn105": [2.53, 9.79, 6.74]}}, {"charge": "+1", "unpaired_electrons": 3, "carriers": "on or beside the defect", "lowest_of_the_charges_tried_at_fermi_levels": "below 1.24 eV", "formation_energy_in_r2scan_ev": -0.9, "correction_included_in_hse06_ev": 0.16, "bonds_of_the_added_Mn": "O at 1.79, O at 1.85, O at 1.87, O at 1.88, O at 1.92 Å", "atoms_with_most_spin": [{"atom": "Mn105", "spin": 2.96}], "unpaired_electrons_tried_in_either_method": [1, 3], "starts": {"HSE06": 1, "r²SCAN": 15}, "largest_force_ev_per_angstrom": 0.016, "relaxed_positions_of_atoms_that_moved_over_0.15_angstrom": {"Ga2": [3.69, 1.04, 4.52], "Ga8": [9.26, 0.38, 6.51], "Ga12": [6.92, 7.31, 3.58], "In19": [4.22, 6.79, 5.92], "In22": [0.98, 10.37, 9.01], "O32": [6.04, 6.04, 4.59], "O34": [3.21, 0.14, 7.87], "O36": [10.21, 7.15, 6.92], "O39": [4.5, -0.52, 5.25], "O44": [9.02, 9.91, 7.9], "O58": [4.2, 8.7, 7.06], "O64": [6.06, 8.87, 4.05], "O65": [7.41, 0.6, 5.86], "O66": [0.51, 1.33, 8.14], "O72": [3.16, 10.6, 2.91], "O77": [1.35, 9.14, 7.25], "O78": [2.04, 0.98, 10.52], "O84": [7.15, 8.01, 6.84], "O89": [2.11, 0.17, 5.4], "Mn105": [2.85, 9.81, 6.41]}}, {"charge": "0", "unpaired_electrons": 4, "carriers": "on or beside the defect", "lowest_of_the_charges_tried_at_fermi_levels": "above 1.24 eV", "formation_energy_in_r2scan_ev": 0.0, "bonds_of_the_added_Mn": "O at 1.91, O at 1.91, O at 1.92, O at 1.95, O at 2.14 Å", "atoms_with_most_spin": [{"atom": "Mn105", "spin": 3.75}, {"atom": "O34", "spin": 0.1, "from_the_added_atom_angstrom": 2.1, "bonds": "In at 2.11, Mn at 2.14, In at 2.19, In at 2.19 Å"}], "unpaired_electrons_tried_in_either_method": [0, 2, 4], "starts": {"HSE06": 1, "r²SCAN": 15}, "largest_force_ev_per_angstrom": 0.02, "relaxed_positions_of_atoms_that_moved_over_0.15_angstrom": {"Ga2": [3.68, 1.03, 4.51], "Ga8": [9.27, 0.37, 6.53], "Ga12": [6.93, 7.3, 3.57], "In19": [4.22, 6.79, 5.92], "In22": [1.04, 10.41, 9.0], "O32": [6.07, 6.02, 4.58], "O34": [3.13, 0.27, 8.07], "O36": [10.16, 7.1, 6.87], "O39": [4.52, -0.54, 5.17], "O40": [5.4, 5.71, 7.31], "O44": [9.0, 9.9, 7.9], "O47": [3.33, 7.65, 4.14], "O58": [4.25, 8.68, 7.02], "O64": [6.09, 8.86, 4.03], "O65": [7.42, 0.59, 5.86], "O66": [0.46, 1.34, 8.12], "O72": [3.12, 10.58, 2.88], "O77": [1.3, 9.11, 7.27], "O78": [2.01, 1.02, 10.59], "O84": [7.15, 8.0, 6.82], "O89": [2.1, 0.2, 5.36], "Mn105": [2.84, 9.75, 6.32]}}, {"charge": "−1", "unpaired_electrons": 5, "carriers": "on or beside the defect", "formation_energy_in_r2scan_ev": 2.31, "correction_included_in_hse06_ev": 0.13, "bonds_of_the_added_Mn": "O at 2.02, O at 2.02, O at 2.04, O at 2.15 Å", "atoms_with_most_spin": [{"atom": "Mn105", "spin": 4.6}], "unpaired_electrons_tried_in_either_method": [1, 3, 5], "starts": {"HSE06": 1, "r²SCAN": 17}, "largest_force_ev_per_angstrom": 0.023, "relaxed_positions_of_atoms_that_moved_over_0.15_angstrom": {"O32": [6.11, 5.89, 4.52], "O39": [5.04, -0.17, 4.56], "O58": [4.36, 8.8, 6.83], "O64": [6.07, 8.64, 4.07], "O77": [0.9, 9.02, 7.43], "O84": [7.16, 8.09, 6.86], "O89": [2.21, 0.28, 5.24], "Mn105": [2.56, 9.6, 6.38]}}]}